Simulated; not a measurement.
{"formula": "AsN2Se2", "space_group": "C2/m", "property": "relaxed structure and formation energy", "method": {"name": "r²SCAN+rVV10", "program": "dft", "known_error": "On layered crystals in our tests, it missed measured formation enthalpies by 0.08 eV per atom and volumes by 1.9% on average. Its competing phases and elements may have used any of our builds. Put on one zero, their energies agreed within 0.13 meV per atom in nine of ten, but about one magnetic run in fifty ended in another state."}, "notes": ["A learned potential took the relaxation's first steps, and DFT finished it. No distortion of lower symmetry was looked for, except any that an order of spins or orbitals brings, so the crystal may be unstable against one.", "The hull is built from a list of measured and predicted phases of these elements, in the same method. Most of those were relaxed by a learned potential and then loosely by DFT, which in a few left the potential's cell as it was.", "The states at the Fermi level are averaged over about 0.1 eV.", "Our list of phases has no other structure of this formula, so none was compared."], "structure": {"cell": {"a": 6.27, "b": 3.587, "c": 10.023, "beta": 96.21}, "sites": [["As", "2a", 0, 0, 0], ["N", "4i", 0.0501, 0, 0.4586], ["Se", "4i", 0.3602, 0, 0.1564]], "relaxed_in": "r²SCAN+rVV10", "before_relaxation": {"source": "a calculated one from the Alexandria database", "space_group": "C2/m", "cell": {"a": 6.331, "b": 3.649, "c": 11.662, "beta": 90.38}, "sites": [["As", "2a", 0, 0, 0], ["N", "4i", 0.0389, 0, 0.4573], ["Se", "4i", 0.3351, 0, 0.1349]]}}, "values": {"formation_energy_eV_per_atom": -0.003, "energy_above_hull_meV_per_atom": 84, "cohesive_energy_eV_per_atom": 3.61, "band_gap_eV": 0.0, "states_at_fermi_level_per_eV_per_atom": 0.38, "unenhanced_sommerfeld_coefficient_mJ_per_K2_per_mol_of_atoms": 0.89, "density_g_per_cm3": 3.87, "volume_Å3_per_atom": 22.41, "magnetic_order": "none", "dimensions_of_bonding": 2, "is_polar": false, "nearest_neighbours_Å": {"N–N": 1.09, "As–Se": 2.6}, "neighbours": {"As": "6 Se (4 at 2.60 and 2 at 2.61 Å) [AsSe₆ octahedron]", "N": "1 N at 1.09 Å", "Se": "3 As (2 at 2.60 and 1 at 2.61 Å)"}, "lowest_mixture_of_other_formulas": [{"formula": "As2Se3", "space_group": "P2_1/c", "share_of_atoms": 0.5, "formation_energy_eV_per_atom": -0.137, "structure_is_from": "the Materials Project"}, {"formula": "N2", "space_group": "P4_2/mnm", "share_of_atoms": 0.4, "formation_energy_eV_per_atom": -0.047, "structure_is_from": "the Materials Project"}, {"formula": "Se", "share_of_atoms": 0.1}], "energy_above_that_mixture_meV_per_atom": 84}, "notes_on_the_results": {"notes": ["Through its 6 Se, As shares edges with 6 As. That count leaves out N.", "The strongest bonds, judged by their lengths, form layers and separate N₂ groups, and the shortest contact between those is N–N at 3.12 Å. That joins two of one kind of part, and not parts of different kinds.", "The formation energy is relative to grey As, N₂ molecules and trigonal Se.", "No moments survive from a start with parallel spins."]}, "run_times": {"relaxation_and_ground_state": ["The learned potential PET-MAD, first guess at the structure, which DFT may not use (5 atoms): 15 s on 4 vCPUs (AMD EPYC).", "r²SCAN+rVV10 single point, 3 runs (5 atoms): from 9 s (300 k-points, light settings) to 14 s (80 k-points, spin-polarised) on 4 vCPUs, summing to 33 s.", "r²SCAN+rVV10 relaxation, 4 runs (5 atoms): from 6 s (300 k-points, 2 steps) to 19 s (300 k-points, spin-polarised, 10 steps) on 16 vCPUs, summing to 57 s.", "r²SCAN+rVV10 single point with band energies (5 atoms, 432 k-points, bands at 527 k-points): 9 s on 16 vCPUs (AMD EPYC).", "Together these used 21 vCPU-minutes."]}}